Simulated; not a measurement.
{"material": "amorphous SiO₂/largely crystalline HfO₂ with an oxide layer of 50% Be and 50% Mg", "family": "dipole layers between amorphous silica and largely crystalline hafnia", "design": {"dopant": "Mg", "codopant": "Be", "share": 50}, "added_cations_1e14_per_cm2": {"Be": 3.63, "Mg": 3.63}, "method": "Learned potentials made this structure. NEP89 quenched the two films, and PET-MAD relaxed them, and then, with every mass set to 25 u, melted the middle of the stack at 5000 K, held it at 3200 K for 4.5 ps, cooled it to 1400 K in 9 ps and then to 100 K, and relaxed it. r²SCAN at 500 eV (PAW, Γ point, dipole correction) then relaxed it for up to 12 steps, towards 0.12 eV/Å. Atoms tagged 0 stayed where the potentials put them, and those tagged 2 moved as one body. The undoped stacks' and crystalline oxides' values were calculated beforehand in the DFT code, with the same PAW files. A threshold shift is the vacuum step of a blank, which is the same stack with a layer of HfO₂, less this stack's.", "check_against_measurements": "This method missed its check: for six elements, differences between mean shifts were 0.32 V off, where 0.25 was allowed and predicting no change gives 0.44. That supports a large change's direction, and not its size. The other quantities are unchecked. No measured shift was compared for Be.", "limits": "There is no silicon channel, gate metal or fixed charge, and the layer was put at the interface by hand. The potentials have no explicit long-range electrostatics. PET-MAD's energies favour large dipoles more than r²SCAN's do, so it probably exaggerates differences between layers. The slab's free faces can set its gap. The melt's height is fixed by an assumed volume for each oxide, which the added thickness mostly repeats.", "note": "This is one small glass. Its step scatters from glass to glass by 0.6 to 1.2 V, depending on the layer, so only the mean of many is a prediction. A state's shares are as the DFT code divides it among the atoms, and another division would give other shares.", "zero_of_the_shifts": "The blank only adds HfO₂ to HfO₂, which should shift nothing, yet its vacuum step lies 0.26 ± 0.05 V from that of the stack with no layer, for an unknown cause. So the zero of these shifts is unsure by about that much, and those from the blank were mostly more negative than the measured ones. This layer's mean shift is negative from the blank and positive from the stack with no layer, so the calculation doesn't show which way it moves a threshold.", "threshold_shift_of_all_cells_V": {"mean": -0.134, "standard_error": 0.073, "cells": 125, "mean_from_the_stack_with_no_layer": 0.137}, "r2SCAN": {"vacuum_step_hafnia_less_silica_eV": -2.024, "slab_gap_eV": 3.562, "highest_filled_state_shares": {"O": 0.94, "Si": 0.04, "Hf": 0.0, "Be": 0.0, "Mg": 0.02}, "lowest_empty_state_shares": {"O": 0.4, "Si": 0.0, "Hf": 0.58, "Be": 0.01, "Mg": 0.0}, "threshold_shift_V": 0.405, "largest_force_left_eV_per_angstrom": 0.078, "dopants": {"Be": {"effective_coordination_number": 3.18, "oxygen_bond_angstrom": 1.578, "share_of_its_oxygens_on_Si": 0.42, "share_of_its_oxygens_on_Hf": 0.83}, "Mg": {"effective_coordination_number": 4.39, "oxygen_bond_angstrom": 1.981, "share_of_its_oxygens_on_Si": 0.79, "share_of_its_oxygens_on_Hf": 0.57}}, "Si_O_Si_bridges": 41, "oxygens_on_one_Si": 14, "O_O_bonds": 0}, "structure_from_the_learned_potentials": {"cell_angstrom": [10.5, 10.5, 28.0], "elements": "O O O O O O Si Si O Si Si O Si Si O O O Si O O O O O Si O Si O O O O O O Si O O Si Si Si O Si O O O O Si O O O Si O O Si Si Si O Si O O O Si O Si O O O Si O O O Si O O O Hf O Hf O O Hf O O O O O Hf Hf O O O O O O Hf O Hf O O O O Hf O O O O O O Hf Hf Hf Hf O O Hf O O O Hf Hf O O O Hf O O O Hf Hf Hf O Hf O O O Hf Hf O O Hf O O O O O Hf Be O O Mg Mg Be Mg O Be O O O O Mg Be O", "tags": "0100101101011100000011111000011001011101100101010000111000100011111111112112211222121222121121121111222111121211222221222121222221211211121121111111111111111111", "positions_angstrom": [[6.141, 8.973, 7.514], [0.269, 2.968, 12.857], [9.391, 1.949, 9.274], [10.166, 5.298, 6.468], [0.98, 7.709, 9.967], [6.963, 2.756, 8.626], [8.347, 3.218, 9.389], [10.056, 10.391, 12.776], [1.742, 6.793, 5.696], [4.471, 8.698, 10.69], [8.683, 5.002, 7.074], [9.14, 0.287, 11.448], [9.873, 2.549, 14.134], [3.08, 4.97, 14.415], [5.403, 3.307, 6.669], [3.148, 7.397, 7.873], [1.824, 9.548, 8.197], [3.17, 6.574, 6.468], [3.683, 3.306, 8.646], [4.172, 9.455, 9.263], [5.906, 9.032, 11.406], [8.295, 2.837, 14.075], [8.773, 6.319, 11.735], [3.529, 3.274, 10.28], [4.366, 7.141, 10.315], [0.199, 6.823, 6.218], [8.494, 9.266, 6.79], [4.538, 7.1, 5.74], [6.724, 8.22, 5.219], [4.196, 2.099, 11.201], [5.613, 2.673, 13.395], [7.877, 6.436, 6.852], [0.592, 8.653, 8.784], [1.963, 3.246, 10.72], [10.077, 9.801, 9.267], [9.056, 0.391, 9.796], [10.149, 6.204, 12.553], [5.978, 9.593, 12.946], [7.638, 0.006, 9.028], [7.654, 5.174, 11.556], [7.374, 10.133, 13.45], [3.407, 5.007, 6.72], [8.854, 4.558, 8.647], [0.492, 5.151, 11.684], [5.357, 8.448, 6.157], [9.781, 5.998, 14.142], [4.016, 9.436, 6.499], [9.988, 0.95, 14.033], [8.147, 7.855, 6.008], [7.968, 3.675, 6.388], [6.979, 1.038, 6.681], [7.304, 10.127, 7.502], [4.391, 1.813, 12.799], [5.112, 5.772, 10.082], [5.402, 8.591, 14.094], [4.506, 4.257, 7.635], [0.11, 7.644, 7.62], [5.345, 5.358, 8.549], [7.027, 4.835, 13.02], [3.329, 9.028, 7.947], [9.567, 7.525, 5.24], [6.842, 2.643, 7.016], [8.085, 3.723, 10.923], [1.069, 10.209, 12.312], [3.366, 8.887, 11.862], [6.854, 3.516, 13.946], [4.255, 4.621, 10.812], [3.016, 1.668, 13.661], [6.576, 5.921, 10.678], [1.349, 3.873, 12.074], [0.687, 7.431, 12.73], [9.685, 9.111, 13.811], [10.327, 3.648, 22.78], [1.694, 1.209, 18.596], [9.179, 0.573, 17.052], [10.326, 10.339, 21.254], [5.076, 9.221, 20.967], [3.192, 5.389, 19.187], [3.131, 4.152, 17.629], [5.075, 6.499, 20.768], [5.076, 3.969, 20.958], [6.824, 3.65, 22.777], [10.22, 5.449, 19.108], [8.576, 9.224, 20.961], [5.137, 0.932, 18.517], [6.826, 5.088, 21.248], [10.328, 6.455, 22.719], [10.324, 1.206, 22.731], [6.789, 5.319, 19.112], [1.575, 9.219, 20.962], [9.864, 7.876, 18.861], [3.205, 7.864, 18.606], [1.575, 7.747, 22.351], [4.972, 10.197, 16.92], [7.016, 4.234, 17.45], [8.577, 3.974, 20.965], [4.274, 7.67, 16.352], [2.399, 8.974, 14.825], [6.416, 7.836, 18.016], [3.098, 9.239, 16.96], [5.084, 1.248, 20.77], [8.576, 6.501, 20.765], [3.323, 8.895, 22.781], [3.281, 10.454, 19.045], [1.132, 8.558, 17.159], [10.422, 0.224, 19.105], [4.989, 6.65, 18.616], [1.576, 2.5, 22.356], [6.196, 8.443, 16.136], [5.075, 7.748, 22.354], [1.465, 5.577, 17.218], [0.131, 3.068, 15.48], [10.328, 5.086, 21.248], [3.326, 6.452, 22.723], [1.58, 6.496, 20.765], [10.324, 8.896, 22.778], [3.326, 10.333, 21.253], [9.631, 9.125, 17.3], [6.825, 6.456, 22.722], [6.826, 8.897, 22.78], [8.577, 1.254, 20.77], [10.316, 4.296, 17.232], [1.578, 3.967, 20.961], [8.643, 5.154, 16.535], [3.327, 3.646, 22.778], [3.327, 5.085, 21.248], [8.575, 7.751, 22.35], [5.077, 2.502, 22.352], [3.328, 1.204, 22.722], [8.429, 1.368, 18.616], [1.572, 1.247, 20.773], [6.897, 0.074, 19.144], [2.172, 6.292, 14.691], [6.826, 10.339, 21.255], [0.67, 7.693, 14.739], [2.1, 0.636, 16.708], [2.983, 3.835, 15.591], [8.576, 2.501, 22.357], [3.717, 2.417, 18.363], [8.853, 3.274, 18.192], [6.83, 1.206, 22.73], [2.585, 4.269, 13.052], [6.546, 2.307, 17.903], [1.377, 6.958, 18.667], [8.342, 9.593, 14.471], [4.549, 5.662, 14.283], [6.996, 6.707, 15.329], [2.803, 10.204, 13.265], [2.012, 2.076, 15.31], [9.162, 6.613, 19.339], [1.547, 8.534, 11.457], [9.662, 7.488, 16.055], [5.979, 5.614, 14.913], [7.978, 9.293, 15.936], [1.274, 3.065, 18.009], [4.991, 5.033, 17.345], [4.847, 0.272, 12.938], [3.795, 7.544, 14.41], [8.623, 6.355, 15.454], [6.424, 4.129, 15.381]]}, "structure_after_r2SCAN": {"cell_angstrom": [10.5, 10.5, 28.0], "elements": "O O O O O O Si Si O Si Si O Si Si O O O Si O O O O O Si O Si O O O O O O Si O O Si Si Si O Si O O O O Si O O O Si O O Si Si Si O Si O O O Si O Si O O O Si O O O Si O O O Hf O Hf O O Hf O O O O O Hf Hf O O O O O O Hf O Hf O O O O Hf O O O O O O Hf Hf Hf Hf O O Hf O O O Hf Hf O O O Hf O O O Hf Hf Hf O Hf O O O Hf Hf O O Hf O O O O O Hf Be O O Mg Mg Be Mg O Be O O O O Mg Be O", "tags": "0100101101011100000011111000011001011101100101010000111000100011111111112112211222121222121121121111222111121211222221222121222221211211121121111111111111111111", "positions_angstrom": [[6.141, 8.973, 7.514], [0.227, 3.107, 12.755], [9.391, 1.949, 9.274], [10.166, 5.298, 6.468], [1.004, 7.722, 9.968], [6.963, 2.756, 8.626], [8.347, 3.22, 9.389], [10.087, 10.503, 12.75], [1.742, 6.793, 5.696], [4.477, 8.712, 10.69], [8.683, 5.002, 7.074], [9.142, 0.328, 11.434], [9.862, 2.688, 14.053], [3.089, 5.099, 14.312], [5.403, 3.307, 6.669], [3.148, 7.397, 7.873], [1.824, 9.548, 8.197], [3.17, 6.574, 6.468], [3.683, 3.306, 8.646], [4.172, 9.455, 9.263], [5.916, 9.075, 11.378], [8.278, 2.936, 14.018], [8.79, 6.403, 11.667], [3.518, 3.32, 10.263], [4.36, 7.153, 10.339], [0.199, 6.823, 6.218], [8.494, 9.266, 6.79], [4.538, 7.1, 5.74], [6.724, 8.22, 5.219], [4.165, 2.12, 11.153], [5.628, 2.773, 13.303], [7.877, 6.436, 6.852], [0.592, 8.653, 8.784], [1.944, 3.331, 10.669], [10.077, 9.801, 9.267], [9.057, 0.395, 9.784], [10.159, 6.337, 12.503], [5.988, 9.681, 12.895], [7.638, 0.006, 9.028], [7.682, 5.249, 11.499], [7.38, 10.218, 13.404], [3.407, 5.007, 6.72], [8.854, 4.558, 8.647], [0.539, 5.313, 11.635], [5.357, 8.448, 6.157], [9.772, 6.124, 14.09], [4.016, 9.436, 6.499], [10.018, 1.094, 13.975], [8.147, 7.855, 6.008], [7.968, 3.675, 6.388], [6.979, 1.038, 6.681], [7.304, 10.127, 7.502], [4.404, 1.895, 12.747], [5.119, 5.796, 10.074], [5.39, 8.707, 14.052], [4.506, 4.257, 7.635], [0.11, 7.644, 7.62], [5.345, 5.358, 8.549], [7.035, 4.96, 12.97], [3.329, 9.028, 7.947], [9.567, 7.525, 5.24], [6.842, 2.643, 7.016], [8.089, 3.767, 10.916], [1.094, 10.327, 12.266], [3.381, 8.923, 11.872], [6.847, 3.629, 13.877], [4.286, 4.636, 10.815], [3.044, 1.763, 13.626], [6.599, 5.978, 10.616], [1.34, 3.998, 12.002], [0.657, 7.589, 12.704], [9.719, 9.26, 13.829], [10.273, 3.862, 22.649], [1.655, 1.398, 18.466], [9.158, 0.786, 16.92], [10.271, 10.552, 21.123], [5.021, 9.434, 20.836], [3.125, 5.593, 19.056], [3.088, 4.326, 17.52], [5.02, 6.712, 20.637], [5.022, 4.182, 20.827], [6.769, 3.862, 22.646], [10.168, 5.652, 18.982], [8.521, 9.437, 20.831], [5.096, 1.119, 18.385], [6.771, 5.3, 21.117], [10.274, 6.668, 22.589], [10.269, 1.418, 22.6], [6.73, 5.498, 18.994], [1.52, 9.432, 20.832], [9.846, 8.09, 18.779], [3.151, 8.068, 18.507], [1.52, 7.96, 22.22], [4.941, 10.364, 16.801], [6.971, 4.405, 17.344], [8.522, 4.187, 20.834], [4.27, 7.791, 16.303], [2.41, 9.097, 14.766], [6.4, 7.998, 17.935], [3.084, 9.406, 16.857], [5.029, 1.461, 20.639], [8.521, 6.714, 20.634], [3.268, 9.108, 22.651], [3.243, 10.643, 18.928], [1.104, 8.716, 17.017], [10.372, 0.394, 18.973], [4.931, 6.834, 18.46], [1.521, 2.713, 22.225], [6.187, 8.594, 16.052], [5.02, 7.961, 22.223], [1.416, 5.761, 17.083], [0.126, 3.244, 15.378], [10.273, 5.298, 21.117], [3.272, 6.665, 22.592], [1.526, 6.709, 20.634], [10.269, 9.109, 22.648], [3.271, 10.546, 21.122], [9.632, 9.325, 17.216], [6.77, 6.668, 22.592], [6.771, 9.11, 22.649], [8.522, 1.467, 20.64], [10.274, 4.475, 17.12], [1.523, 4.18, 20.83], [8.596, 5.299, 16.424], [3.272, 3.859, 22.648], [3.272, 5.298, 21.118], [8.52, 7.964, 22.219], [5.023, 2.714, 22.222], [3.274, 1.417, 22.592], [8.377, 1.556, 18.478], [1.517, 1.46, 20.642], [6.845, 0.263, 19.021], [2.175, 6.412, 14.581], [6.771, 10.552, 21.124], [0.66, 7.813, 14.725], [2.052, 0.797, 16.601], [2.985, 3.98, 15.502], [8.522, 2.714, 22.226], [3.656, 2.588, 18.25], [8.811, 3.456, 18.096], [6.776, 1.42, 22.6], [2.585, 4.348, 12.984], [6.501, 2.479, 17.767], [1.338, 7.137, 18.542], [8.351, 9.728, 14.436], [4.551, 5.798, 14.16], [6.983, 6.854, 15.233], [2.818, 10.308, 13.214], [1.995, 2.233, 15.208], [9.124, 6.825, 19.217], [1.556, 8.638, 11.418], [9.626, 7.624, 16.015], [5.994, 5.756, 14.757], [7.966, 9.45, 15.896], [1.227, 3.25, 17.905], [4.942, 5.193, 17.238], [4.864, 0.36, 12.882], [3.781, 7.669, 14.319], [8.604, 6.511, 15.372], [6.387, 4.266, 15.288]]}, "run_times": ["melt and quench of 2 cells with the learned potential PET-MAD, 64 runs (160 atoms): 2,148 to 7,943 s each on 4 vCPUs (AMD EPYC, Intel Xeon).", "r²SCAN relaxation, 126 runs (160 atoms): 101 to 791 s each on 16 vCPUs (AMD EPYC, Intel Xeon).", "HSE06 single point, 4 runs (160 atoms): 426 to 880 s each on 16 vCPUs (AMD EPYC, Intel Xeon)."]}